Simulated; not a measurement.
{"formula": "Pd4Pt2Bi", "space_group": "C2/m", "property": "plasma frequency and Fermi velocity", "method": {"name": "r²SCAN", "program": "The DFT code and BoltzTraP2 26.3.1", "known_error": "In our tests on 28 metals, its plasma frequencies missed the measured ones by 13% in the median and were mostly too high, most of all in the magnets Fe and FeSn, at 1.7 and 2.6 times the measured."}, "notes": ["BoltzTraP2 interpolated the bands from 3946 irreducible k-points. The sums over the Fermi surface are at 300 K, without spin–orbit coupling. The plasma frequency is Drude's, unscreened. All electrons are taken to have one mean free path λ, which isn't calculated. Correlations that make electrons heavier are left out."], "values": {"plasma_frequency_eV": 3.79, "rms_fermi_velocity_1e5_m_per_s": 3.12, "resistivity_times_mean_free_path_1e-16_ohm_m2": 12.2, "lowest_plasma_frequency_eV": 3.43, "highest_plasma_frequency_eV": 4.03, "resistivity_times_mean_free_path_along_best_axis_1e-16_ohm_m2": 11.8, "resistivity_times_mean_free_path_along_worst_axis_1e-16_ohm_m2": 13.1}, "structure": {"cell": {"a": 8.752, "b": 4.06, "c": 6.465, "beta": 98.18}, "sites": [["Pd", "4i", 0.286, 0, 0.8512], ["Pd", "4i", 0.428, 0, 0.2954], ["Pt", "4i", 0.1442, 0, 0.4366], ["Bi", "2a", 0, 0, 0]], "relaxed_in": "r²SCAN", "starting_structure": "a calculated one from the Alexandria database"}, "ground_state": {"method": "r²SCAN", "program": "dft", "energy_above_hull_meV_per_atom": 16, "magnetic_order": "none"}, "notes_on_the_results": {"notes": ["The plasma frequency is 4.03 eV at 20° from [10−1], 3.88 at 3° from [101] and 3.43 along b, with a root mean square of 3.79. On their own k-mesh, these sums have 0.91 states per eV and atom at the Fermi level.", "The resistivity times λ is 11.8 × 10⁻¹⁶ Ω m² at 19° from a, 11.9 at 19° from the normal to the ab plane and 13.1 along b, with a harmonic mean of 12.2."]}, "run_times": {"this_property": ["r²SCAN single point with band energies, 9 runs (7 atoms, 400 k-points): from 10 s (bands at 199 k-points) to 23 s (bands at 1,326 k-points) on 16 vCPUs (AMD EPYC), summing to 2.5 min.", "BoltzTraP2, band interpolation and Boltzmann transport, 3 runs (7 atoms, 5 bands): from 8 s (199 irreducible k-points) to 18 s (1,326 irreducible k-points) on 4 vCPUs (AMD EPYC), summing to 35 s.", "BoltzTraP2, band interpolation and Boltzmann transport (7 atoms, 5 bands, 3,946 irreducible k-points): 51 s on 32 vCPUs (AMD EPYC).", "Together these used 70 vCPU-minutes."]}}